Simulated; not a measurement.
{"material": "amorphous SiO₂/largely crystalline HfO₂ with an oxide layer of 75% Li and 25% Ga", "family": "dipole layers between amorphous silica and largely crystalline hafnia", "design": {"dopant": "Li", "codopant": "Ga", "share": 25}, "added_cations_1e14_per_cm2": {"Ga": 1.81, "Li": 5.44}, "method": "Learned potentials made this structure. NEP89 quenched the two films, and PET-MAD relaxed them, and then, with every mass set to 25 u, melted the middle of the stack at 5000 K, held it at 3200 K for 4.5 ps, cooled it to 1400 K in 9 ps and then to 100 K, and relaxed it. r²SCAN at 500 eV (PAW, Γ point, dipole correction) then relaxed it for up to 12 steps, towards 0.12 eV/Å. Atoms tagged 0 stayed where the potentials put them, and those tagged 2 moved as one body. The undoped stacks' and crystalline oxides' values were calculated beforehand in the DFT code, with the same PAW files. A threshold shift is the vacuum step of a blank, which is the same stack with a layer of HfO₂, less this stack's.", "check_against_measurements": "This method missed its check: for six elements, differences between mean shifts were 0.32 V off, where 0.25 was allowed and predicting no change gives 0.44. That supports a large change's direction, and not its size. The other quantities are unchecked. No measured shift was compared for Ga. No measured shift was compared for Li.", "limits": "There is no silicon channel, gate metal or fixed charge, and the layer was put at the interface by hand. The potentials have no explicit long-range electrostatics. PET-MAD's energies favour large dipoles more than r²SCAN's do, so it probably exaggerates differences between layers. The slab's free faces can set its gap. The melt's height is fixed by an assumed volume for each oxide, which the added thickness mostly repeats.", "note": "This is one small glass. Its step scatters from glass to glass by 0.6 to 1.2 V, depending on the layer, so only the mean of many is a prediction. A state's shares are as the DFT code divides it among the atoms, and another division would give other shares.", "zero_of_the_shifts": "The blank only adds HfO₂ to HfO₂, which should shift nothing, yet its vacuum step lies 0.26 ± 0.05 V from that of the stack with no layer, for an unknown cause. So the zero of these shifts is unsure by about that much, and those from the blank were mostly more negative than the measured ones.", "threshold_shift_of_all_cells_V": {"mean": -0.715, "standard_error": 0.075, "cells": 126, "mean_from_the_stack_with_no_layer": -0.449}, "r2SCAN": {"vacuum_step_hafnia_less_silica_eV": 0.04, "slab_gap_eV": 4.028, "highest_filled_state_shares": {"O": 0.92, "Si": 0.05, "Hf": 0.01, "Li": 0.02, "Ga": 0.0}, "lowest_empty_state_shares": {"O": 0.65, "Si": 0.3, "Hf": 0.0, "Li": 0.04, "Ga": 0.01}, "threshold_shift_V": -1.831, "largest_force_left_eV_per_angstrom": 0.057, "dopants": {"Ga": {"effective_coordination_number": 3.96, "oxygen_bond_angstrom": 1.833, "share_of_its_oxygens_on_Si": 0.75, "share_of_its_oxygens_on_Hf": 0.38}, "Li": {"effective_coordination_number": 2.98, "oxygen_bond_angstrom": 1.926, "share_of_its_oxygens_on_Si": 0.71, "share_of_its_oxygens_on_Hf": 0.43}}, "Si_O_Si_bridges": 42, "oxygens_on_one_Si": 12, "O_O_bonds": 0}, "structure_from_the_learned_potentials": {"cell_angstrom": [10.5, 10.5, 28.0], "elements": "O O Si O Si O Si O O O O Si O Si O O Si O O O O O O Si O O O O Si O O O Si Si Si O O Si O O Si O Si O O Si Si O O Si O Si Si O Si Si O O O O O O O O O O O Si O O Si Si Hf O O Hf O Hf Hf O O O O O O Hf O Hf O O O O O Hf Hf O Hf Hf O O Hf Hf O O Hf Hf Hf O O Hf O Hf O O O O O O Hf Hf O O O Hf O Hf O O O O O O O O O O O O Hf O O O Hf Hf Li Ga Li Li O Li O O O Li O O Ga Li", "tags": "11100011000100101010111111001111011110100100110001010000101110011011010122222211221222221121222212211121121121211122221212121121112111112112112111111111111111", "positions_angstrom": [[6.397, 2.182, 10.396], [3.315, 5.851, 10.239], [10.487, 7.124, 12.23], [10.055, 2.446, 9.152], [4.059, 4.326, 6.202], [10.076, 6.903, 7.993], [2.564, 7.05, 11.005], [0.034, 3.424, 11.345], [9.13, 8.247, 6.115], [6.52, 6.773, 7.956], [8.006, 0.011, 6.047], [4.609, 9.164, 10.742], [5.602, 4.932, 6.136], [1.937, 6.441, 5.894], [1.489, 7.51, 9.863], [5.473, 0.71, 6.784], [6.295, 9.101, 15.154], [7.048, 4.171, 8.188], [4.886, 9.929, 15.214], [9.766, 10.467, 7.9], [8.955, 0.136, 10.253], [5.525, 8.058, 9.983], [3.561, 9.952, 9.781], [2.962, 0.945, 9.676], [5.033, 4.167, 9.786], [10.26, 8.462, 11.31], [3.003, 5.303, 5.356], [2.064, 6.485, 7.519], [1.086, 0.746, 14.047], [2.872, 6.174, 17.085], [2.08, 3.682, 9.619], [2.871, 8.988, 16.912], [3.913, 1.186, 6.628], [8.856, 9.153, 10.914], [6.608, 3.678, 9.772], [5.593, 10.277, 11.378], [9.699, 5.91, 11.396], [9.46, 9.825, 6.41], [7.892, 4.289, 10.688], [7.665, 1.368, 8.241], [1.809, 9.397, 6.151], [8.172, 7.973, 9.884], [6.841, 5.403, 7.133], [6.835, 9.361, 8.16], [8.027, 9.174, 12.279], [0.83, 2.735, 10.112], [6.793, 7.977, 9.015], [0.389, 10.054, 5.626], [3.007, 0.001, 5.919], [6.138, 1.301, 11.778], [3.948, 2.685, 5.91], [3.493, 4.519, 9.327], [1.074, 7.456, 8.354], [0.328, 6.162, 5.589], [9.141, 1.09, 8.916], [9.542, 6.713, 6.467], [2.424, 0.811, 13.048], [3.537, 4.511, 7.682], [5.033, 1.804, 12.869], [9.045, 4.238, 13.358], [1.577, 6.729, 12.25], [3.166, 1.264, 8.074], [1.465, 8.93, 7.714], [3.622, 1.866, 10.861], [3.595, 8.177, 11.572], [2.218, 7.992, 5.389], [1.035, 2.145, 14.866], [9.22, 4.341, 11.796], [8.254, 5.712, 6.354], [1.408, 1.195, 10.106], [6.946, 0.243, 7.29], [3.464, 1.986, 12.52], [9.86, 8.741, 22.207], [2.857, 2.244, 20.638], [8.106, 4.648, 22.634], [8.109, 0.834, 21.118], [9.855, 2.246, 20.635], [4.608, 0.834, 21.122], [4.644, 5.008, 17.34], [8.152, 1.087, 18.946], [2.857, 7.491, 20.622], [1.109, 9.886, 22.639], [6.478, 8.918, 16.825], [8.112, 9.89, 22.64], [9.859, 4.964, 20.819], [6.359, 8.742, 22.211], [6.357, 10.218, 20.829], [1.11, 6.079, 21.102], [9.847, 1.023, 16.998], [8.107, 3.592, 18.851], [4.605, 9.889, 22.644], [9.869, 9.026, 16.841], [9.864, 7.492, 20.619], [2.859, 3.497, 22.22], [6.358, 3.5, 22.215], [8.106, 2.204, 22.591], [2.868, 2.412, 18.439], [9.857, 3.498, 22.217], [9.86, 10.218, 20.823], [6.378, 7.817, 14.29], [4.574, 10.288, 17.261], [8.045, 4.975, 17.416], [4.61, 2.202, 22.595], [6.371, 3.786, 16.966], [6.373, 7.662, 18.506], [1.109, 0.833, 21.117], [9.859, 2.439, 18.45], [1.055, 6.358, 18.916], [1.108, 7.443, 22.577], [9.865, 7.718, 18.476], [1.109, 4.642, 22.635], [0.988, 5.137, 17.123], [1.102, 4.91, 15.144], [4.662, 8.825, 18.681], [6.359, 4.965, 20.814], [8.111, 7.449, 22.573], [6.354, 2.244, 20.635], [2.86, 4.962, 20.821], [2.854, 7.669, 18.479], [8.109, 6.082, 21.1], [6.34, 6.242, 17.053], [4.61, 4.646, 22.636], [3.185, 3.659, 16.518], [2.858, 8.74, 22.21], [1.16, 3.59, 18.426], [8.168, 10.306, 17.265], [1.104, 2.199, 22.592], [4.626, 6.316, 18.968], [10.169, 0.509, 13.327], [6.372, 0.944, 17.133], [6.36, 7.495, 20.621], [9.766, 6.297, 16.97], [4.546, 3.611, 18.754], [1.103, 8.859, 18.699], [9.636, 3.786, 16.815], [9.867, 7.282, 13.688], [4.612, 7.448, 22.573], [7.699, 10.082, 15.041], [6.349, 2.406, 18.516], [2.858, 10.216, 20.826], [8.107, 6.323, 18.972], [4.584, 1.101, 18.967], [4.609, 6.081, 21.1], [1.133, 10.26, 17.211], [3.122, 9.267, 14.9], [2.271, 3.531, 14.844], [9.054, 6.248, 9.692], [10.015, 5.553, 14.401], [3.001, 3.38, 13.176], [10.346, 8.563, 15.02], [1.298, 9.989, 15.072], [1.112, 1.104, 18.924], [2.887, 0.988, 17.023], [9.863, 3.121, 14.828], [7.517, 1.411, 12.564], [8.114, 8.86, 18.716], [8.408, 0.119, 13.404], [7.888, 7.59, 13.394]]}, "structure_after_r2SCAN": {"cell_angstrom": [10.5, 10.5, 28.0], "elements": "O O Si O Si O Si O O O O Si O Si O O Si O O O O O O Si O O O O Si O O O Si Si Si O O Si O O Si O Si O O Si Si O O Si O Si Si O Si Si O O O O O O O O O O O Si O O Si Si Hf O O Hf O Hf Hf O O O O O O Hf O Hf O O O O O Hf Hf O Hf Hf O O Hf Hf O O Hf Hf Hf O O Hf O Hf O O O O O O Hf Hf O O O Hf O Hf O O O O O O O O O O O O Hf O O O Hf Hf Li Ga Li Li O Li O O O Li O O Ga Li", "tags": "11100011000100101010111111001111011110100100110001010000101110011011010122222211221222221121222212211121121121211122221212121121112111112112112111111111111111", "positions_angstrom": [[6.388, 2.17, 10.36], [3.314, 5.828, 10.247], [10.478, 7.07, 12.161], [10.055, 2.446, 9.152], [4.059, 4.326, 6.202], [10.076, 6.903, 7.993], [2.574, 7.036, 11.003], [0.019, 3.373, 11.359], [9.13, 8.247, 6.115], [6.52, 6.773, 7.956], [8.006, 0.011, 6.047], [4.606, 9.151, 10.741], [5.602, 4.932, 6.136], [1.937, 6.441, 5.894], [1.534, 7.519, 9.845], [5.473, 0.71, 6.784], [6.22, 8.965, 14.906], [7.048, 4.171, 8.188], [4.815, 9.792, 14.954], [9.766, 10.467, 7.9], [8.966, 0.112, 10.226], [5.536, 8.051, 9.991], [3.563, 9.912, 9.747], [2.956, 0.903, 9.651], [5.037, 4.17, 9.775], [10.27, 8.418, 11.245], [3.003, 5.303, 5.356], [2.064, 6.485, 7.519], [1.064, 0.661, 13.843], [2.808, 6.012, 16.84], [2.063, 3.677, 9.61], [2.808, 8.823, 16.654], [3.913, 1.186, 6.628], [8.876, 9.115, 10.848], [6.6, 3.668, 9.758], [5.569, 10.28, 11.367], [9.734, 5.852, 11.305], [9.46, 9.825, 6.41], [7.889, 4.281, 10.65], [7.665, 1.368, 8.241], [1.809, 9.397, 6.151], [8.199, 7.936, 9.819], [6.841, 5.403, 7.133], [6.835, 9.361, 8.16], [7.989, 9.118, 12.165], [0.831, 2.715, 10.12], [6.793, 7.977, 9.015], [0.389, 10.054, 5.626], [3.007, 0.001, 5.919], [6.126, 1.303, 11.75], [3.948, 2.685, 5.91], [3.49, 4.501, 9.331], [1.074, 7.456, 8.354], [0.328, 6.162, 5.589], [9.141, 1.09, 8.916], [9.542, 6.713, 6.467], [2.432, 0.761, 12.886], [3.537, 4.511, 7.682], [5.017, 1.829, 12.819], [8.966, 4.253, 13.313], [1.572, 6.717, 12.232], [3.166, 1.264, 8.074], [1.465, 8.93, 7.714], [3.664, 1.849, 10.765], [3.598, 8.166, 11.574], [2.218, 7.992, 5.389], [0.977, 2.056, 14.654], [9.208, 4.315, 11.763], [8.254, 5.712, 6.354], [1.41, 1.175, 10.097], [6.946, 0.243, 7.29], [3.459, 1.961, 12.411], [9.796, 8.565, 21.94], [2.793, 2.067, 20.371], [8.041, 4.471, 22.366], [8.045, 0.657, 20.851], [9.791, 2.07, 20.368], [4.544, 0.657, 20.854], [4.583, 4.836, 17.083], [8.091, 0.919, 18.684], [2.793, 7.315, 20.354], [1.044, 9.709, 22.372], [6.394, 8.746, 16.563], [8.047, 9.714, 22.372], [9.795, 4.788, 20.552], [6.295, 8.566, 21.944], [6.293, 10.042, 20.562], [1.046, 5.903, 20.834], [9.779, 0.865, 16.733], [8.04, 3.424, 18.596], [4.541, 9.713, 22.377], [9.818, 8.87, 16.602], [9.8, 7.316, 20.352], [2.795, 3.321, 21.952], [6.294, 3.324, 21.948], [8.042, 2.027, 22.323], [2.81, 2.248, 18.188], [9.793, 3.322, 21.95], [9.796, 10.042, 20.556], [6.295, 7.698, 14.016], [4.51, 10.127, 17.015], [7.971, 4.796, 17.161], [4.546, 2.026, 22.328], [6.309, 3.609, 16.715], [6.304, 7.486, 18.242], [1.044, 0.656, 20.85], [9.794, 2.269, 18.195], [0.981, 6.188, 18.652], [1.044, 7.267, 22.31], [9.795, 7.547, 18.213], [1.045, 4.465, 22.368], [0.929, 4.976, 16.91], [1.02, 4.825, 14.922], [4.601, 8.66, 18.424], [6.294, 4.789, 20.546], [8.047, 7.273, 22.305], [6.29, 2.068, 20.367], [2.796, 4.786, 20.554], [2.8, 7.506, 18.221], [8.045, 5.906, 20.832], [6.275, 6.075, 16.785], [4.546, 4.47, 22.368], [3.111, 3.504, 16.28], [2.794, 8.564, 21.942], [1.102, 3.416, 18.187], [8.104, 10.139, 17.026], [1.04, 2.022, 22.325], [4.566, 6.146, 18.7], [10.166, 0.408, 13.084], [6.307, 0.773, 16.886], [6.296, 7.318, 20.353], [9.7, 6.139, 16.685], [4.483, 3.447, 18.499], [1.044, 8.686, 18.452], [9.587, 3.624, 16.585], [9.793, 7.23, 13.58], [4.548, 7.272, 22.305], [7.639, 9.94, 14.841], [6.284, 2.239, 18.255], [2.794, 10.04, 20.558], [8.049, 6.152, 18.7], [4.519, 0.932, 18.702], [4.545, 5.904, 20.833], [1.074, 10.101, 16.99], [3.052, 9.099, 14.711], [2.188, 3.461, 14.627], [8.987, 6.155, 9.645], [9.867, 5.566, 14.433], [2.931, 3.365, 12.968], [10.318, 8.515, 14.819], [1.259, 9.884, 14.838], [1.045, 0.93, 18.661], [2.826, 0.831, 16.768], [9.827, 3.076, 14.665], [7.514, 1.396, 12.511], [8.042, 8.685, 18.453], [8.403, 0.058, 13.274], [7.846, 7.486, 13.214]]}, "run_times": ["melt and quench of 2 cells with the learned potential PET-MAD, 64 runs (158 atoms): 2,067 to 6,569 s each on 4 vCPUs (AMD EPYC, Intel Xeon).", "r²SCAN relaxation, 126 runs (158 atoms): 96 to 869 s each on 16 vCPUs (AMD EPYC, Intel Xeon).", "HSE06 single point, 4 runs (158 atoms): 362 to 880 s each on 16 vCPUs (AMD EPYC, Intel Xeon)."]}